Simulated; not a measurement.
{"formula": "CaGe2O5", "space_group": "C2/c", "property": "point defect", "of": {"defect": "Sb on Ge's site", "site": ["Ge", "4a", 0, 0, 0]}, "method": {"name": "r²SCAN supercell at one k-point, searched from several starting structures in PBEsol, relaxed in VASP, given its energies by single points in our DFT code, corrected for its size, and set against HSE06's band edges", "program": "VASP 6.6.1 for the supercells' structures, with our DFT code for their energies, our DFT code for the band edges and the permittivity, and pydefect 0.10.1 for the correction", "known_error": "Twenty donors' levels were 0.15 eV from measured ones on average, but the seven deeper than 0.1 eV were 0.4 off and the worst 1.4; formation energies were 0.5 eV off for Schottky and Frenkel pairs, nearly all in halides, and a like calculation of neutral oxygen vacancies was 0.8 eV off. All those tests but the oxygen vacancies' had VASP's energies for the supercells, and not our DFT code's. The cells weren't relaxed again in our DFT code, which would usually change the energies only slightly."}, "notes": ["The remaining notes are on the crystal's structure and ground state.", "A measured crystal that otherwise matches it is reported with a distortion to a lower symmetry, which the calculated one lacks.", "The gap in r²SCAN is typically 20 to 30% too narrow, by our tests."], "caution": "Some of these results are doubtful; see the notes after them.", "values": {"host_band_gap_eV": 4.63, "stable_charges": null, "transition_levels": [{"charges": "+1/0", "above_valence_band_eV": null, "below_conduction_band_eV": null}, {"charges": "0/-1", "above_valence_band_eV": null, "below_conduction_band_eV": null}], "formation_energy_with_fermi_level_at_valence_band_top_eV": {"+1": -2.65, "0": null, "-1": 5.69}, "formation_energy_with_fermi_level_in_mid_gap_eV": -0.33, "growth_for_these_energies": {"favours_the_defect": "most", "chemical_potentials_from_elements_at_0_K_eV": {"Sb": 0.0, "Ge": -0.89}, "in_equilibrium_with": ["solid Sb₂O₃ from the Materials Project", "solid Ca₂Sb₂O₇ from the Materials Project"]}, "unpaired_electrons": {"+1": 0, "0": 1, "-1": 0}}, "structure": {"cell": {"a": 6.558, "b": 8.786, "c": 6.887, "beta": 113.21}, "sites": [["Ca", "4e", 0, 0.3291, 0.25], ["Ge", "4a", 0, 0, 0], ["Ge", "4e", 0, 0.685, 0.25], ["O", "4e", 0, 0.0689, 0.25], ["O", "8f", 0.1055, 0.202, 0.6017], ["O", "8f", 0.1934, 0.44, 0.9267]], "relaxed_in": "r²SCAN", "starting_structure": "a calculated one from the Materials Project"}, "ground_state": {"method": "r²SCAN", "program": "our DFT code", "energy_above_hull_meV_per_atom": 0, "magnetic_order": "none"}, "notes_on_the_results": {"notes": ["Charges from +1 to −1 were calculated, in a supercell of 80 atoms whose images lie 9.8 Å apart. There, at one mean-value k-point, away from Γ, VASP relaxed 13 defect structures with PBEsol, and then, with r²SCAN, the best at each charge that the defect held. A relaxation stops, often at its first step in the second functional, once it is predicted to gain under 4 meV more in the first or 8 meV in the second, and that gain is counted. One that runs out of steps may have up to 50 meV left. The size correction (after Kumagai and Oba) uses a static permittivity of 10.7 to 12.2 by axis. Of two sites it is on the one that is lowest at a charge of +1, by 1.44 eV in PBEsol. Its other charges were started only there, and on another site its levels may differ.", "Aligned by the mean electrostatic potential, HSE06's valence-band top lies 0.84 eV below r²SCAN's, and its conduction-band bottom 0.33 eV above r²SCAN's, whose gap is 3.46 eV with the supercell's settings. Unless it is said below, a deep level stays put while those edges move, so its depth changes by that edge's shift.", "The formation energies and levels are from single points in our DFT code with r²SCAN, at the same k-point, on the structures that VASP relaxed: the perfect cell's and the defect's at charges of +1, 0 and −1, and also as the trapped electron distorts it. The elements' energies are our DFT code's too, as the chemical potentials are. The structures, the spins, the orbitals that decide which states count and the relaxation that follows a capture are VASP's. So are r²SCAN's own gap and band edges above.", "The charges' crossing (+1/−1) lies 4.17 eV above the valence-band top.", "At a charge of +1, it has 6 O at 1.91 to 2.00 Å, where Ge had 6 O at 1.82 to 1.94 Å. At a charge of −1, it has 5 O at 1.99 to 2.27 Å, where Ge had 6 O at 1.82 to 1.94 Å (of which 1 O is now 2.53 Å away), and one O atom has moved 1.2 Å away from the defect's site. At a charge of 0 the defect has the localised electron. 31% of its orbital is on one Sb, with 48% in all on six O nearby. The Sb's 6 bonds to O, of 1.91 to 2.00 Å, lengthen by between 0.08 and 0.13 Å.", "The following capture's numbers are only for information, and aren't settled, since the energy of one of its two charges isn't. At a charge of 0 the defect can capture a hole from the valence-band top, which frees 4.03 eV. The atoms then move, by 1.9 amu^½ Å in mass-weighted distance, and give 1.26 eV to phonons, so the emission peaks at 2.76 eV. Of that relaxation, 0.38 eV is the correction for the cell's size, mostly for the ions' polarisation beyond it. The motion and its forces are only those within the cell. By the forces that set off that motion, the phonons' mean energy is 79 meV, and so the Huang–Rhys factor is 16. That makes the band 0.74 eV wide at half its height in the cold, and 0.78 eV at 300 K. The two states' parabolas cross 1.5 eV up, which is the classical barrier to capture without light. Any error in HSE06's gap passes into these energies.", "At a charge of 0 the electron is loosely trapped. In our tests such ones came out up to 1.1 eV deeper than in HSE06, so that charge's energy and levels aren't settled.", "These numbers aren't settled, and are only for information. The charges that came out stable are +1, 0 and −1. With the Fermi level at the valence-band top, the formation energy came out at 1.38 eV at a charge of 0. A localised carrier's energy is from an orbital of the distorted cell without it, and moves with its band edge from r²SCAN to HSE06. Counted from the valence-band top, the runs put the level (+1/0) at 4.03 eV and the level (0/−1) at 4.31 eV.", "O₂ is taken as no richer than at 1000 K and 1 bar, and all else is at 0 K. With the Fermi level less than 2.65 eV above the valence-band top its energy is below zero, so it would form until it had pushed the Fermi level back.", "Only the nearest neighbours are listed, so longer bonds may be left out. HSE06 often makes so wide a gap too narrow, by a few tenths of an eV or, in the widest, by over 2 eV, so levels may lie further from one edge or both than is given, and one just inside the true gap may be missed. The edges' error also passes into the formation energies of charged states, and of those with a shallow or localised carrier.", "Another form of this crystal is 2 meV per atom lower, so this one may be unstable to a distortion that this supercell can't hold."]}, "run_times": {"this_property": ["Our DFT code, r²SCAN single point (16 atoms, 48 k-points): 11 s on 4 vCPUs (Intel Xeon).", "Our DFT code, HSE06 single point with band energies (16 atoms, 30 k-points, bands at 1 k-point): 35 s on 16 vCPUs (Intel Xeon).", "Our DFT code, r²SCAN single point with band energies (16 atoms, 135 k-points, bands at 4 k-points): 22 s on 4 vCPUs (Intel Xeon).", "Our DFT code, r²SCAN DFPT Γ-point phonons, permittivity and Born charges with their ground state (16 atoms, 48 k-points, further k-points of its own for the field's response): 35 s on 16 vCPUs (AMD EPYC).", "pydefect, finite-size charge corrections, 18 runs: 2 to 5 s each on 4 vCPUs (AMD EPYC), summing to 42 s.", "Our DFT code, r²SCAN single point, 5 runs (80 atoms, 1 k-point): from 15 s (charged cell) to 1.7 min (spin-polarised) on 4 vCPUs (Intel Xeon), summing to 4.1 min.", "Our DFT code, r²SCAN single point with band energies (16 atoms, 135 k-points, bands at 15 k-points): 13 s on 4 vCPUs (Intel Xeon).", "Its runs, timed or not, include those on the perfect crystal, and any on an element, but not those behind its hull of competing phases."]}}